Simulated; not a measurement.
{"title": "First ligand exchange, on hydroxylated β-Ga₂O₃(010), with 5.8 terminal OH and 5.8 bridging OH per nm²: Hf(NEtMe)₄ binds at O–H and loses NEtMe as HNEtMe", "sort": "first ligand exchange", "process": "Steps of this sort occur in a precursor's half-cycle of atomic layer deposition. These molecules and this surface are one of many combinations that were calculated for comparison, and need not be a working process.", "equation": "O–H* + Hf(NEtMe)₄ → O–Hf(NEtMe)₃* + HNEtMe", "notation": "A star marks what is bound to the surface. NEtMe is ethylmethylamido.", "surface": "hydroxylated β-Ga₂O₃(010), with 5.8 terminal OH and 5.8 bridging OH per nm²", "molecules": ["Hf(NEtMe)₄, tetrakis(ethylmethylamido)hafnium (TEMAH)", "HNEtMe, ethylmethylamine"], "series": [{"series": "on several surfaces: Hf(NEtMe)₄ binds at X–H and loses NEtMe as HNEtMe", "what_changes": "the surface", "here": "hydroxylated β-Ga₂O₃(010), with 5.8 terminal OH and 5.8 bridging OH per nm²"}, {"series": "on hydroxylated β-Ga₂O₃(010), with 5.8 terminal OH and 5.8 bridging OH per nm²: HfL₄ binds at O–H and loses L as HL", "what_changes": "the ligand L", "here": "NEtMe"}], "method": {"slab": "The slab was cut from the bulk crystal, with 6 planes, of which the lowest 2 are held. Water was split on it, at places that were sought with the learned potential PET-MAD and ranked in r²SCAN+rVV10. Its back has the same ending, which is held too. The cell has r²SCAN+rVV10's own lattice constants. For this record DFT relaxed all but the 64 held atoms of the slab's 168 (Ga₄₈H₃₂O₈₈), in a periodic cell of 11.59 by 12.21 Å at 104° (1.37 nm²) that is 30 Å high.", "dft": "Plane-wave PAW DFT in our DFT code, with a cutoff of 540 eV (around which the plane waves fade out), the Γ point alone, Gaussian smearing of 0.01 eV and a dipole correction. Each gas is one molecule in a box, at the same cutoff. Structures were converged on r²SCAN+rVV10's own forces, to 0.03 eV/Å unless a doubt says otherwise, by our optimiser, in which a learned potential only chooses the next point. Each energy is then a single point with a search for lower electronic states, magnetic ones included. The values in HSE06-D3(BJ), rev-vdW-DF2 and RPBE are such single points on r²SCAN+rVV10's structures, and not those methods' own minima or saddles. RPBE has no dispersion term, so can put a state that dispersion binds, as it does a large adsorbed molecule, far too high.", "search": "Paths were searched with the potential PET-MAD (PET-MAD-S 1.6, learned from r²SCAN without spin), with D3(BJ) added. From 32 choices of reacting atoms it relaxed 224 poses with the bonds half made, tried to climb from 32 of them to saddles, and drove the bonds from 20 other starts, and found 43 paths, repeats included. The choices were of these sorts: at an OH bonded to one Ga, with that group's own hydrogen; at an OH bonded to one Ga, with the proton of a neighbour, an OH bonded to one Ga; at an OH bonded to one Ga, with the proton of a neighbour, an OH bonded to two Ga; at an OH bonded to two Ga, with that group's own hydrogen, from a start that also touches an OH bonded to one Ga; at an OH bonded to one Ga, with that group's own hydrogen, from a start that also touches an OH bonded to two Ga. A second learned potential made 192 further searches for saddles and relaxed 200 poses of the adsorbed gas. 9 of the lowest paths were then tried in DFT. The record gives one that runs downhill from the gas if there is one, and otherwise the lowest, preferring those without side reactions. Each saddle has a negative curvature in DFT, and was followed down on both sides. A lower path, or another reaction altogether, may exist. Any barrier between the gas and the path's start wasn't searched for in DFT.", "zero_point_terms": "They are harmonic, from the vibrations of 15 atoms at and around the reacting bonds, with all the others held. Each is for r²SCAN+rVV10's own states, and needn't suit a method whose value is between others. None is given for a value whose free molecule isn't wholly among those atoms.", "warnings": "The optimiser's points go through the program's interface for dynamics, which can warn of a trajectory's energy whenever the search jumps to an unrelated structure. A real change of electronic state at a given structure shows against its single point, and is then listed as a doubt."}, "known_errors": ["This sort of step missed our check against measurements. Against 4 measured apparent activation energies, of silanes with silica's OH and of water with Al–CH₃, with zero-point terms added, r²SCAN+rVV10 was off by 0.27 eV on average (31% of their mean size), and too low in 2. On the same structures the error was 0.26 eV (30%) in HSE06-D3(BJ), 0.28 eV (33%) in rev-vdW-DF2, 0.48 eV (56%) in RPBE. Of 5 differences over 0.3 eV between those cases, r²SCAN+rVV10 had the right sign in 3, and was off by 0.45 eV (55%) on average. One reference was measured in supercritical CO₂, and one is our slope through two measured rates. No barrier of a metal precursor, or on a nitride, was checked. As a rough test of energies, one molecule's ligand exchanges in r²SCAN+rVV10 released this share of a whole cycle's measured heat, which includes the film's condensation: 72% for Al₂O₃.", "In 97 random steps of this kind, searched with one potential, a second search with twice the tries found a path more than 0.1 eV lower, or one with no barrier, in 16, where barriers averaged 0.9 eV. Three slower ones hadn't ended, and neither search can find a mechanism that wasn't among its routes.", "On our structures, mostly of non-metals, VASP's single points repeated 133 of r²SCAN+rVV10's barriers to 0.008 eV on average (1% of their mean size), and 159 reaction energies to 0.012 eV (1%). A finer k-mesh moved such values by under 0.01 eV on average (under 1%), and by 0.17 eV at most.", "Energies are electronic ones, extrapolated to no smearing, with no zero-point, thermal or entropy terms and no spin–orbit coupling. They hold for this slab and coverage, and the slab's size wasn't varied for this case."], "doubts": ["Some of these results are doubtful; see the notes after them."], "reacting_bonds": {"site_and_mechanism": "at an OH bonded to one Ga, with that group's own hydrogen", "bonds_to_form": ["H161–N172", "Hf169–O155"], "bonds_to_break": ["O155–H161"], "bonds_free_to_break_or_stay": ["Hf169–N172"]}, "outcome": "One saddle was found on the path. The path's largest rise is from the path's end to the products apart.", "values": [{"quantity": "barrier", "definition": "The energy of the saddle less that of the path's start.", "eV": {"r²SCAN+rVV10": 0.12, "HSE06-D3(BJ)": 0.12, "rev-vdW-DF2": 0.11, "RPBE": 0.27}, "agreement": "The slab's 3 methods with dispersion span 0.01 eV, or 8% of r²SCAN+rVV10's value.", "zero_point_term_to_add_eV": {"r²SCAN+rVV10": -0.09}}, {"quantity": "saddle's energy from the gas", "definition": "The energy of the saddle less that of the reactants apart. It's negative where the saddle lies below the gas's level.", "eV": {"r²SCAN+rVV10": -1.64, "HSE06-D3(BJ)": -1.53, "rev-vdW-DF2": -1.3, "RPBE": 1.42}, "agreement": "The slab's 3 methods with dispersion agree on the sign, and span 0.34 eV, or 21% of r²SCAN+rVV10's value. RPBE, without dispersion, has the opposite sign to r²SCAN+rVV10."}, {"quantity": "reverse barrier", "definition": "The energy of the saddle less that of the path's end.", "eV": {"r²SCAN+rVV10": 0.83, "HSE06-D3(BJ)": 0.8, "rev-vdW-DF2": 0.78, "RPBE": 0.76}, "agreement": "The slab's 3 methods with dispersion span 0.05 eV, or 6% of r²SCAN+rVV10's value.", "zero_point_term_to_add_eV": {"r²SCAN+rVV10": -0.17}}, {"quantity": "largest rise", "definition": "Each method's own largest rise from one state to a later one, between the reactants and the products, among the states that it calculated. In r²SCAN+rVV10 it's from the path's end to the products apart.", "eV": {"r²SCAN+rVV10": 0.92, "HSE06-D3(BJ)": 0.71, "rev-vdW-DF2": 0.74, "RPBE": 1.42}, "agreement": "The slab's 3 methods with dispersion span 0.21 eV, or 23% of r²SCAN+rVV10's value."}, {"quantity": "adsorption energy", "definition": "The energy of the path's start less that of the reactants apart. It's negative where the gas binds, before it reacts. Only places near the reacting sites were searched.", "eV": {"r²SCAN+rVV10": -1.76, "HSE06-D3(BJ)": -1.65, "rev-vdW-DF2": -1.41, "RPBE": 1.16}, "agreement": "The slab's 3 methods with dispersion agree on the sign, and span 0.35 eV, or 20% of r²SCAN+rVV10's value. RPBE, without dispersion, has the opposite sign to r²SCAN+rVV10."}, {"quantity": "reaction energy", "definition": "The energy of the products apart less that of the reactants apart. It's negative where the step releases energy. The surface after was relaxed from this path's end, and may not be in its lowest form.", "eV": {"r²SCAN+rVV10": -1.55, "HSE06-D3(BJ)": -1.62, "rev-vdW-DF2": -1.34, "RPBE": -0.22}, "agreement": "The slab's 3 methods with dispersion agree on the sign, and span 0.28 eV, or 18% of r²SCAN+rVV10's value. RPBE, without dispersion, has the same sign as r²SCAN+rVV10."}, {"quantity": "reaction energy to the lowest product found", "definition": "The same equation's energy, to the lowest product of a separate search over sites and conformers, which a learned potential proposed and DFT relaxed. No path to that product was calculated. This case's series take this value. Its route or site, before it relaxed: at an OH bonded to two Ga, with that group's own hydrogen, from a start that also touches an OH bonded to one Ga. In it O135 is bonded to Ga109, Ga127 and Hf169; O153 is bonded to H167, Ga125 and Hf169; Hf169 is bonded to N208, N196, N172, O135, O155 and O153. It's the lower of the two in r²SCAN+rVV10, but in RPBE the product of the plain reaction energy lies lower.", "eV": {"r²SCAN+rVV10": -2.23, "HSE06-D3(BJ)": -2.24, "rev-vdW-DF2": -1.83, "RPBE": -0.13}, "agreement": "The slab's 3 methods with dispersion agree on the sign, and span 0.41 eV, or 18% of r²SCAN+rVV10's value. RPBE, without dispersion, has the same sign as r²SCAN+rVV10."}, {"quantity": "reaction energy before anything leaves", "definition": "The energy of the path's end less that of the reactants apart.", "eV": {"r²SCAN+rVV10": -2.47, "HSE06-D3(BJ)": -2.34, "rev-vdW-DF2": -2.08, "RPBE": 0.67}, "agreement": "The slab's 3 methods with dispersion agree on the sign, and span 0.39 eV, or 16% of r²SCAN+rVV10's value. RPBE, without dispersion, has the opposite sign to r²SCAN+rVV10."}, {"quantity": "desorption energy of what leaves", "definition": "The energy of the products apart less that of the path's end. It includes the surface's relaxation afterwards, and no barrier to it was searched for.", "eV": {"r²SCAN+rVV10": 0.92, "HSE06-D3(BJ)": 0.71, "rev-vdW-DF2": 0.74, "RPBE": -0.88}, "agreement": "The slab's 3 methods with dispersion agree on the sign, and span 0.21 eV, or 23% of r²SCAN+rVV10's value. RPBE, without dispersion, has the opposite sign to r²SCAN+rVV10."}], "rate_constants": {"about": "log₁₀ of rates in s⁻¹ over one saddle at one site, by harmonic transition-state theory. Each takes its method's energies, and r²SCAN+rVV10's quantum vibrations of the atoms that the zero-point terms cover, with those under 50 cm⁻¹ raised to that. The spread is that of the methods with dispersion. It isn't the whole error, since tunnelling, other paths, anharmonic motion and the other atoms' entropy are left out. None is given where a barrier is too low for the theory, or from a molecule that the method binds by under 3kT. They haven't been checked against measurements, and aren't rates of growth or etching.", "tables": [{"of": "Backwards from the path's end over the saddle. The molecule can desorb instead, so this doesn't rank gases by how readily they react.", "rates": [{"celsius": 100, "log10_per_second": {"r²SCAN+rVV10": 3.7, "HSE06-D3(BJ)": 4.1, "rev-vdW-DF2": 4.3, "RPBE": null}, "spread_in_decades": 0.6}, {"celsius": 200, "log10_per_second": {"r²SCAN+rVV10": 5.7, "HSE06-D3(BJ)": 6.0, "rev-vdW-DF2": 6.2, "RPBE": null}, "spread_in_decades": 0.5}, {"celsius": 300, "log10_per_second": {"r²SCAN+rVV10": 6.9, "HSE06-D3(BJ)": 7.2, "rev-vdW-DF2": 7.4, "RPBE": null}, "spread_in_decades": 0.5}, {"celsius": 400, "log10_per_second": {"r²SCAN+rVV10": 7.8, "HSE06-D3(BJ)": 8.1, "rev-vdW-DF2": 8.2, "RPBE": null}, "spread_in_decades": 0.4}]}]}, "states": {"about": "All of these are r²SCAN+rVV10's, unless a key names another method. An atom's number is its place in the cell, and a bonded neighbour is any atom within about 1.3 times the sum of the covalent radii, which at a saddle can be a mere contact. Energies count from the surface before the step, with any arriving gas far away. An imaginary wavenumber is from DFT's curvature along a direction that the optimiser's model gave, so its size is a lower limit. Stiff vibrations are the harmonic ones above 1300 cm⁻¹, of the atoms around the reacting bonds alone. A slab's gap and edges are those of the whole thin slab at its k-points, surface states and underside included, so they aren't the material's own. Where a molecule has no bound empty level, its LUMO is a state of its box. The dipole is the whole cell's, and is positive where its positive end is on top.", "in_order": [{"state": "the surface before the step", "is": "a minimum", "lengths_Å": {"O155–H161": 0.96}, "stiff_vibrations_per_cm": [3828], "bonded_neighbours_Å": {"O155": "H161 0.96, Ga127 1.86", "H161": "O155 0.96"}, "bader_charges_e": {"O155": -1.25, "H161": 0.57}, "gap_eV": {"r²SCAN+rVV10": 3.46, "HSE06-D3(BJ)": 4.69}, "band_edges_from_the_vacuum_eV": {"r²SCAN+rVV10": {"highest_filled": -6.92, "lowest_empty": -3.46}, "HSE06-D3(BJ)": {"highest_filled": -7.78, "lowest_empty": -3.09}}, "dipole_e_Å": -0.04}, {"state": "the arriving gas", "is": "a molecule of HfC₁₂H₃₂N₄", "lengths_Å": {"Hf169–N172": 2.04}, "bonded_neighbours_Å": {"Hf169": "N184 2.03, N172 2.04, N208 2.05, N196 2.05", "N172": "C173 1.45, C171 1.45, Hf169 2.04"}, "bader_charges_e": {"Hf169": 2.41, "N172": -1.27}, "homo_lumo_gap_eV": {"r²SCAN+rVV10": 4.32, "HSE06-D3(BJ)": 4.78}}, {"state": "the path's start", "is": "a minimum", "energy_eV": -1.76, "lengths_Å": {"H161–N172": 2.61, "Hf169–O155": 2.43, "O155–H161": 0.97, "Hf169–N172": 2.07}, "bonded_neighbours_Å": {"O155": "H161 0.97, Ga127 1.94, Hf169 2.43", "H161": "O155 0.97", "Hf169": "N208 2.04, N172 2.07, N196 2.07, N184 2.10, O155 2.43", "N172": "C171 1.45, C173 1.45, Hf169 2.07"}, "bader_charges_e": {"O155": -1.29, "H161": 0.59, "Hf169": 2.46, "N172": -1.26, "sum over the atoms from the gas": 0.08}, "gap_eV": {"r²SCAN+rVV10": 1.01, "HSE06-D3(BJ)": 1.93}, "dipole_e_Å": -0.15}, {"state": "the saddle", "is": "a saddle", "energy_eV": -1.64, "lengths_Å": {"H161–N172": 1.44, "Hf169–O155": 2.31, "O155–H161": 1.12, "Hf169–N172": 2.2}, "angles_deg": {"O155–H161–N172": 143, "Hf169–N172–H161": 75, "H161–O155–Hf169": 75, "N172–Hf169–O155": 65}, "imaginary_wavenumber_per_cm": 609, "bonded_neighbours_Å": {"O155": "H161 1.12, Ga127 1.88, Hf169 2.31", "H161": "O155 1.12, Hf169 2.29", "Hf169": "N208 2.04, N196 2.05, N184 2.08, N172 2.20, H161 2.29, O155 2.31", "N172": "C173 1.46, C171 1.47, Hf169 2.20"}, "bader_charges_e": {"O155": -1.33, "H161": 0.57, "Hf169": 2.46, "N172": -1.25}, "gap_eV": {"r²SCAN+rVV10": 1.63, "HSE06-D3(BJ)": 2.56}, "dipole_e_Å": 0.15}, {"state": "the path's end", "is": "a minimum", "energy_eV": -2.47, "lengths_Å": {"H161–N172": 1.02, "Hf169–O155": 2.08, "O155–H161": 2.35, "Hf169–N172": 2.38}, "bonded_neighbours_Å": {"O155": "Ga127 1.85, Hf169 2.08", "H161": "N172 1.02", "Hf169": "N196 2.04, N184 2.08, N208 2.10, N172 2.38, O155 2.08", "N172": "H161 1.02, C173 1.47, C171 1.49, Hf169 2.38"}, "bader_charges_e": {"O155": -1.33, "H161": 0.4, "Hf169": 2.5, "N172": -1.12}, "gap_eV": {"r²SCAN+rVV10": 1.39, "HSE06-D3(BJ)": 2.32}, "dipole_e_Å": 0.2}, {"state": "the surface after the step", "is": "a minimum", "lengths_Å": {"Hf169–O155": 1.94}, "bonded_neighbours_Å": {"O155": "Ga127 1.86, Hf169 1.94", "Hf169": "O155 1.94, N208 2.03, N196 2.04, N184 2.07"}, "bader_charges_e": {"O155": -1.3, "Hf169": 2.45}, "gap_eV": {"r²SCAN+rVV10": 1.7, "HSE06-D3(BJ)": 2.66}, "band_edges_from_the_vacuum_eV": {"r²SCAN+rVV10": {"highest_filled": -4.82, "lowest_empty": -3.12}, "HSE06-D3(BJ)": {"highest_filled": -5.44, "lowest_empty": -2.77}}, "dipole_e_Å": 0.2}, {"state": "the leaving gas", "is": "a molecule of C₃H₉N", "lengths_Å": {"H161–N172": 1.01}, "bonded_neighbours_Å": {"H161": "N172 1.01", "N172": "H161 1.01, C173 1.45, C171 1.45"}, "bader_charges_e": {"H161": 0.33, "N172": -1.03}, "homo_lumo_gap_eV": {"r²SCAN+rVV10": 5.15, "HSE06-D3(BJ)": 5.6}}]}, "structures": {"about": "Positions in Å of the reacting groups and the atoms that hold them, with the vacuum along +z. The slab is periodic in its plane, so two bonded atoms may be printed a cell apart. The minima and saddles are r²SCAN+rVV10's.", "the path's start": "Ga127 5.51 7.82 15.55; O155 4.29 7.58 17.04; H161 3.70 8.35 17.08; Hf169 4.43 6.76 19.33; C170 0.80 8.78 19.74; C171 2.09 8.85 18.93; N172 3.29 8.46 19.65; C173 3.69 9.49 20.60; H174 0.58 7.74 20.02; H175 0.87 9.37 20.65; H176 -0.04 9.16 19.15; H177 2.20 9.88 18.55; H178 1.96 8.21 18.04; H179 4.58 9.18 21.14; H180 3.91 10.44 20.09; H181 2.91 9.69 21.35; C182 3.35 2.52 19.42; C183 3.35 3.91 20.06; N184 3.26 5.03 19.11; C185 1.92 5.11 18.53; H186 4.24 2.36 18.81; H187 2.48 2.36 18.77; H188 3.32 1.75 20.19; H189 2.51 3.98 20.76; H190 4.26 4.03 20.64; H191 1.71 4.29 17.82; H192 1.78 6.04 17.98; H193 1.15 5.06 19.30; C194 6.86 8.89 18.92; C195 7.28 7.55 18.32; N196 6.38 6.48 18.69; C197 7.00 5.18 18.70; H198 6.84 8.82 20.01; H199 5.87 9.21 18.57; H200 7.57 9.68 18.65; H201 7.37 7.65 17.22; H202 8.30 7.31 18.65; H203 6.31 4.42 19.09; H204 7.91 5.16 19.32; H205 7.29 4.85 17.68; C206 6.57 5.03 22.50; C207 6.27 6.40 21.91; N208 4.96 6.52 21.28; C209 3.89 6.52 22.26; H210 7.56 5.01 22.95; H211 6.53 4.26 21.73; H212 5.85 4.76 23.28; H213 7.03 6.63 21.16; H214 6.37 7.16 22.70; H215 4.04 7.29 23.03; H216 3.78 5.55 22.78; H217 2.93 6.73 21.77", "the saddle": "Ga127 5.45 7.83 15.57; O155 4.32 7.53 17.05; H161 3.76 8.29 17.67; Hf169 4.36 6.70 19.20; C170 0.73 7.80 19.65; C171 1.66 8.28 18.54; N172 3.07 8.47 18.92; C173 3.24 9.65 19.76; H174 1.04 6.83 20.03; H175 0.72 8.51 20.49; H176 -0.28 7.71 19.27; H177 1.27 9.23 18.14; H178 1.62 7.57 17.71; H179 4.30 9.87 19.89; H180 2.77 10.52 19.30; H181 2.80 9.51 20.76; C182 3.77 2.48 19.68; C183 3.53 3.89 20.21; N184 3.30 4.91 19.18; C185 2.02 4.69 18.52; H186 4.66 2.44 19.04; H187 2.93 2.11 19.09; H188 3.92 1.79 20.51; H189 2.67 3.88 20.90; H190 4.39 4.20 20.81; H191 2.00 3.76 17.91; H192 1.76 5.51 17.85; H193 1.20 4.59 19.25; C194 6.81 8.83 18.87; C195 7.26 7.44 18.42; N196 6.34 6.39 18.81; C197 6.97 5.09 18.86; H198 6.64 8.85 19.95; H199 5.89 9.15 18.36; H200 7.57 9.57 18.63; H201 7.42 7.44 17.32; H202 8.25 7.23 18.85; H203 6.27 4.33 19.21; H204 7.84 5.09 19.54; H205 7.33 4.77 17.86; C206 6.20 5.67 22.78; C207 5.93 6.94 21.96; N208 4.68 6.91 21.21; C209 3.53 7.04 22.08; H210 7.13 5.77 23.33; H211 6.29 4.81 22.12; H212 5.41 5.47 23.50; H213 6.75 7.07 21.26; H214 5.94 7.81 22.64; H215 3.59 7.96 22.69; H216 3.42 6.20 22.78; H217 2.61 7.10 21.50", "the path's end": "Ga127 5.41 7.81 15.61; O155 4.30 7.51 17.06; H161 3.59 9.37 18.29; Hf169 4.42 6.92 19.05; C170 0.85 8.00 19.66; C171 1.73 8.68 18.63; N172 3.13 8.92 19.08; C173 3.19 9.89 20.19; H174 1.28 7.05 19.99; H175 0.69 8.63 20.53; H176 -0.11 7.78 19.20; H177 1.28 9.63 18.33; H178 1.81 8.06 17.72; H179 4.23 10.14 20.38; H180 2.64 10.81 19.92; H181 2.76 9.47 21.09; C182 3.61 2.78 19.76; C183 3.42 4.23 20.21; N184 3.26 5.20 19.12; C185 1.99 4.99 18.44; H186 4.52 2.66 19.17; H187 2.78 2.42 19.15; H188 3.69 2.13 20.63; H189 2.54 4.28 20.87; H190 4.28 4.54 20.82; H191 1.97 4.06 17.83; H192 1.75 5.81 17.76; H193 1.16 4.89 19.16; C194 6.82 8.90 18.81; C195 7.30 7.51 18.40; N196 6.39 6.46 18.78; C197 7.01 5.16 18.86; H198 6.63 8.94 19.89; H199 5.91 9.20 18.28; H200 7.56 9.66 18.57; H201 7.48 7.51 17.30; H202 8.29 7.33 18.85; H203 6.31 4.41 19.23; H204 7.89 5.17 19.53; H205 7.36 4.81 17.86; C206 6.30 5.85 22.64; C207 6.00 7.13 21.85; N208 4.74 7.10 21.12; C209 3.62 7.15 22.04; H210 7.26 5.94 23.15; H211 6.35 4.99 21.96; H212 5.55 5.65 23.40; H213 6.81 7.27 21.13; H214 6.02 7.98 22.54; H215 3.67 8.02 22.71; H216 3.57 6.26 22.69; H217 2.67 7.20 21.51"}, "notes_on_the_results": {"doubts": ["Another proposed path, which might be lower, came to nothing in DFT. It reacted in another way first.", "One of the potential's lowest adsorbed complexes reacted as DFT relaxed it, by this step or another, so there may be a way with no barrier, or a deeper well before the saddle.", "This path's product lies 0.7 eV above the lowest that was found in r²SCAN+rVV10, so the rise to it is this path's alone, and the step's may be far lower."]}, "run_times": ["search for the step's paths with the learned potential PET-MAD and D3(BJ) (217 atoms): 9,695 s on 16 vCPUs (AMD EPYC).", "first guesses at the step's saddles with the learned potential PET-MAD and D3(BJ) (217 atoms): 750 s on 16 vCPUs (Intel Xeon).", "searches for saddles and their ends with a learned potential, and not DFT, 3 runs (217 atoms): 51 to 484 s each on one shared H100.", "turning groups about their bonds, with no energies: 4 s on 4 vCPUs (Intel Xeon).", "relaxations with a learned potential, and not DFT, 2 runs (204 to 217 atoms): 36 to 55 s each on one shared H100.", "checks of the proposed structures with the learned potential PET-MAD and D3(BJ), 2 runs (217 atoms): 98 to 1,173 s each on 8 vCPUs (AMD EPYC).", "r²SCAN+rVV10 relaxation in our DFT code, with the learned potential PET-MAD choosing the steps, 10 runs (168 to 217 atoms): 45 to 580 s each on 16 vCPUs (AMD EPYC).", "r²SCAN+rVV10 single point in our DFT code, with a search for lower electronic states, 13 runs (168 to 217 atoms): 86 to 246 s each on 16 vCPUs (AMD EPYC).", "r²SCAN+rVV10 relaxation of a molecule in our DFT code, with the learned potential PET-MAD choosing the steps (49 atoms): 60 s on 16 vCPUs (AMD EPYC).", "r²SCAN+rVV10 single point of a molecule in our DFT code, with a search for lower electronic states (49 atoms): 68 s on 16 vCPUs (AMD EPYC).", "r²SCAN+rVV10 search for saddles and their ends in our DFT code, with the learned potential PET-MAD choosing the steps (217 atoms): 6,745 s on 16 vCPUs (AMD EPYC).", "search for the lowest product with the learned potential PET-MAD and D3(BJ) (217 atoms): 1,888 s on 16 vCPUs (AMD EPYC).", "r²SCAN+rVV10 relaxation of a molecule in our DFT code, with the learned potential PET-MAD choosing the steps, 2 runs (13 atoms): 34 to 40 s each on 8 vCPUs (AMD EPYC).", "r²SCAN+rVV10 single point of a molecule in our DFT code, with a search for lower electronic states, 2 runs (13 atoms): 31 to 52 s each on 8 vCPUs (AMD EPYC).", "rev-vdW-DF2 single point in our DFT code, with a search for lower electronic states, 2 runs (168 to 204 atoms): 69 to 99 s each on 16 vCPUs (AMD EPYC).", "RPBE single point in our DFT code, with a search for lower electronic states, 2 runs (168 to 204 atoms): 55 to 72 s each on 16 vCPUs (AMD EPYC).", "HSE06-D3(BJ) single point in our DFT code, with a search for lower electronic states, 2 runs (168 to 204 atoms): 19 to 29 s each on one H200.", "rev-vdW-DF2 single point of a molecule in our DFT code, with a search for lower electronic states (49 atoms): 34 s on 16 vCPUs (AMD EPYC).", "RPBE single point of a molecule in our DFT code, with a search for lower electronic states (49 atoms): 22 s on 16 vCPUs (AMD EPYC).", "HSE06-D3(BJ) single point of a molecule in our DFT code, with a search for lower electronic states (49 atoms): 12 s on one H200.", "rev-vdW-DF2 single point of a molecule in our DFT code, with a search for lower electronic states (13 atoms): 39 s on 8 vCPUs (AMD EPYC).", "RPBE single point of a molecule in our DFT code, with a search for lower electronic states (13 atoms): 20 s on 8 vCPUs (AMD EPYC).", "HSE06-D3(BJ) single point of a molecule in our DFT code, with a search for lower electronic states (13 atoms): 33 s on 8 vCPUs (AMD EPYC).", "rev-vdW-DF2 single points on 4 structures in our DFT code, with a search for lower electronic states (217 atoms): 390 s on 16 vCPUs (AMD EPYC).", "RPBE single points on 4 structures in our DFT code, with a search for lower electronic states (217 atoms): 334 s on 16 vCPUs (AMD EPYC).", "HSE06-D3(BJ) single points on 4 structures in our DFT code, with a search for lower electronic states (217 atoms): 67 s on one H200.", "r²SCAN+rVV10 force constants by finite differences in our DFT code, 6 runs (49 to 217 atoms): 263 to 2,093 s each on 16 vCPUs (AMD EPYC, Intel Xeon).", "r²SCAN+rVV10 force constants by finite differences in our DFT code (13 atoms): 264 s on 8 vCPUs (AMD EPYC)."]}